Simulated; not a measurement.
{"subject": "Segregation of Cl in place of Al to the coincidence interface of Al-terminated θ-CuAl2(001) with Ti(0001)", "series": ["Guests in place of Al at the coincidence interface of Al-terminated θ-CuAl2(001) with Ti(0001), in which the guest changes", "Cl in place of Al at the interfaces of CuAl2 (θ phase), in which the other material or the faces that meet changes"], "method": "Plane-wave PAW r²SCAN, at a cutoff of 450 eV, with no spin–orbit coupling, zero-point energy or entropy. The periodic cell has 150 sites and one guest for every 1.08 nm² of the interface, 8.5 Å from its images. Its size is fixed, and its second interface, whose atoms are held, is 12.4 Å away across the CuAl2. The learned potential PET-MAD proposed forms at the interface from 99 starts. r²SCAN relaxed 10 of those forms, mostly the likeliest to be lowest. The perfect crystal, in a cell of 96 sites, was searched likewise. Throughout, the perfect crystal included, the guest replaces one Al atom. It may prefer another sort of site, which isn't compared here. A guest beside a vacancy wasn't tried, and a large one may lie lower there. Nor was it tried on the sites of the Ti or inside that, where it may lie lower. Relaxations ran to 0.015 eV/Å, looser than the program's default, on 4 k-points with a Gaussian smearing of 0.25 eV. Each energy is a single point on 26 k-points, at a smearing of 0.15 eV, with a search for lower electronic states, extrapolated to no smearing. In those the program solves a few k-points and interpolates to the rest, which isn't its default, and the search's trials take a coarser mesh. The other cells' meshes are about as dense. The other methods are such single points on r²SCAN's lowest structures, scaled to their own volume of CuAl2: PBEsol (390 eV, lengths × 1.0011) and RPBE (390 eV, lengths × 1.0199). Neighbours are an element's atoms up to 1.25 times as far as its nearest. A Bader charge is left out where the program warned that the basins are ill-defined. A segregation energy is a form's energy less that of the guest's lowest form in the perfect crystal, so a negative one means that the interface binds it. Whether the guest would dissolve or precipitate isn't tested.", "known_errors": "In our tests on 6 cases at interfaces, twice the area moved the lowest segregation energy by 0.04 eV on average (8% of the mean size, and at most 0.11 eV), and the change in the work of separation by 0.07 eV on average (8% of the mean size, and at most 0.18 eV). Harder searches on other potentials found a form over 0.05 eV lower, in the bulk or at the interface, in none of 20 random cases, and on the faces in 4 of 20. None of those tests had a compound wire or SiO2. ", "lab_check": "Too few measurements could be compared to pass or fail our segregation energies at interfaces. Against the only one, a loosely measured enthalpy at Al's interface with Al₂O₃, r²SCAN bound the guest too weakly, by 57% of the measured size.", "clean_interface": {"method": "r²SCAN", "surface_cells_of_wire_and_partner": [3, 15], "angle_between_their_shortest_lattice_vectors_deg": 15.0, "wire_strain_percent": 0, "partner_principal_strains_percent": [0.1, -3.6], "wire_thickness_A": 12.4, "partner_thickness_A": 9.3, "wire_atoms_in_a_full_layer": 18, "wire_atoms_added_at_the_interface": 0, "wires_outer_layers": [{"atoms": 18, "spacing_from_the_partners_first_layer_A": 2.48}], "pairs_across_the_interface": {"Al-Ti": {"shortest_A": 2.63, "within_3.37_A": {"pairs_per_nm2": 43.5, "mean_A": 2.87}}, "Cu-Ti": {"shortest_A": 2.8, "within_3.5_A": {"pairs_per_nm2": 5.6, "mean_A": 2.9}}}, "work_of_separation_J_m2": 3.29, "parted_face": "The faces keep the interface's own arrangement or number of atoms, so they aren't both perfect.", "work_of_adhesion_against_a_perfect_face_J_m2": 3.26, "work_of_parting_one_layer_within_the_wire_J_m2": 2.17, "partner": "Every layer of it has distorted, by 0.51 to 0.76 Å.", "doubts": ["Some of these results are doubtful; see the notes after them."], "found_by": "learned potentials' searches over translations and the number of the wire's formula units, with the lowest forms relaxed in r²SCAN. The orientation and termination were chosen, and the interface was kept sharp.", "notes_on_the_results": {"doubts": ["It has an electronic state 0.10 eV a cell below the one in which it was relaxed."]}}, "doubts": ["Some of these results are doubtful; see the notes after them."], "in_the_perfect_crystal": [{"form": "in place of Al", "r²SCAN": {"site_without_the_guest": {"neighbours": "4 Cu at a mean 2.56 Å and 11 Al at a mean 3.04 Å", "Voronoi_volume_A3": 15.6}, "guest_off_that_site_A": 1.29, "guest_to_neighbours_A": {"Al": [2.39, 2.39, 2.43, 2.99], "Cu": [2.83, 2.83, 3.42, 3.42, 3.48, 3.48]}, "guest_Voronoi_volume_A3": 18.1, "largest_move_of_the_host_A": 0.47, "guest_Hirshfeld_moment_muB": 0.0}, "PBEsol": {"guest_Hirshfeld_moment_muB": 0.0}, "RPBE": {"guest_Hirshfeld_moment_muB": 0.0}}], "at_the_interface": [{"form": "in place of Al, 0.5 Å from the plane (the roomiest site)", "such_places_per_nm2": 0.93, "r²SCAN": {"site_without_the_guest": {"neighbours": "2 Cu at a mean 2.51 Å, 4 Al at a mean 2.81 Å and 4 Ti at a mean 2.92 Å", "Voronoi_volume_A3": 16.6}, "guest_off_that_site_A": 0.77, "guest_to_neighbours_A": {"Ti": [2.37, 2.37, 2.5], "Cu": [2.71, 3.17], "Al": [2.71, 3.38]}, "guest_Voronoi_volume_A3": 17.7, "largest_move_of_the_host_A": 0.16, "guest_Hirshfeld_moment_muB": 0.0, "segregation_energy_eV": -1.5}, "PBEsol": {"guest_Hirshfeld_moment_muB": 0.0}, "RPBE": {"guest_Hirshfeld_moment_muB": 0.0}}, {"form": "off its site, 0.4 Å from the plane, towards the Ti, with one Al site left empty 1.6 Å away", "such_places_per_nm2": 0.93, "r²SCAN": {"site_without_the_guest": {"neighbours": "2 Cu at a mean 2.58 Å, 7 Al at a mean 2.93 Å and 4 Ti at a mean 2.95 Å", "Voronoi_volume_A3": 16.0}, "guest_off_that_site_A": 1.6, "guest_to_neighbours_A": {"Ti": [2.33, 2.37, 2.39, 2.41, 2.69], "Al": [3.08, 3.29, 3.44, 3.5], "Cu": [3.15, 3.8]}, "guest_Voronoi_volume_A3": 16.7, "largest_move_of_the_host_A": 0.43, "guest_Bader_charge_e": -1.02, "guest_Hirshfeld_moment_muB": 0.02, "segregation_energy_eV": -1.45}}, {"form": "in place of Al, on the plane", "such_places_per_nm2": 0.93, "r²SCAN": {"site_without_the_guest": {"neighbours": "2 Cu at a mean 2.60 Å, 4 Ti at a mean 2.96 Å and 7 Al at a mean 2.92 Å", "Voronoi_volume_A3": 16.0}, "guest_off_that_site_A": 1.1, "guest_to_neighbours_A": {"Ti": [2.43, 2.44, 2.45, 2.5], "Cu": [2.98, 3.36], "Al": [3.14, 3.17, 3.18, 3.36, 3.66, 3.82]}, "guest_Voronoi_volume_A3": 17.9, "largest_move_of_the_host_A": 0.57, "guest_Bader_charge_e": -0.93, "guest_Hirshfeld_moment_muB": 0.01, "segregation_energy_eV": -1.37}}, {"form": "in place of Al, 0.4 Å from the plane", "such_places_per_nm2": 0.93, "r²SCAN": {"site_without_the_guest": {"neighbours": "2 Cu at a mean 2.64 Å, 4 Ti at a mean 2.94 Å and 6 Al at a mean 2.87 Å", "Voronoi_volume_A3": 16.1}, "guest_off_that_site_A": 0.91, "guest_to_neighbours_A": {"Ti": [2.3, 2.41, 2.49, 2.77], "Al": [2.59, 2.81]}, "guest_Voronoi_volume_A3": 16.6, "largest_move_of_the_host_A": 0.35, "guest_Hirshfeld_moment_muB": 0.02, "segregation_energy_eV": -1.37}}, {"form": "in place of Al, 0.4 Å from the plane", "such_places_per_nm2": 0.93, "r²SCAN": {"site_without_the_guest": {"neighbours": "2 Cu at a mean 2.55 Å, 6 Al at a mean 2.92 Å and 4 Ti at a mean 2.85 Å", "Voronoi_volume_A3": 16.0}, "guest_off_that_site_A": 0.7, "guest_to_neighbours_A": {"Ti": [2.34, 2.42, 2.54, 2.59], "Al": [2.63], "Cu": [2.92, 3.15]}, "guest_Voronoi_volume_A3": 16.6, "largest_move_of_the_host_A": 0.24, "guest_Hirshfeld_moment_muB": 0.02, "segregation_energy_eV": -1.28}}, {"form": "in place of Al, 0.4 Å from the plane", "such_places_per_nm2": 0.93, "r²SCAN": {"site_without_the_guest": {"neighbours": "2 Cu at a mean 2.60 Å, 3 Ti at a mean 2.81 Å and 6 Al at a mean 2.86 Å", "Voronoi_volume_A3": 16.1}, "guest_off_that_site_A": 0.98, "guest_to_neighbours_A": {"Ti": [2.3, 2.37, 2.44], "Al": [2.61, 2.95, 3.16]}, "guest_Voronoi_volume_A3": 17.0, "largest_move_of_the_host_A": 0.64, "guest_Hirshfeld_moment_muB": 0.04, "segregation_energy_eV": -1.24}}, {"form": "in place of Al, 0.4 Å from the plane (the tightest site)", "such_places_per_nm2": 0.93, "r²SCAN": {"site_without_the_guest": {"neighbours": "2 Cu at a mean 2.48 Å, 6 Al at a mean 2.84 Å and 4 Ti at a mean 2.75 Å", "Voronoi_volume_A3": 14.2}, "guest_off_that_site_A": 0.7, "guest_to_neighbours_A": {"Ti": [2.28, 2.39, 2.42, 2.48], "Cu": [2.81, 3.04], "Al": [2.92, 3.03, 3.05, 3.12, 3.33]}, "guest_Voronoi_volume_A3": 15.3, "largest_move_of_the_host_A": 0.38, "guest_Bader_charge_e": -1.01, "guest_Hirshfeld_moment_muB": 0.01, "segregation_energy_eV": -0.46}}], "lowest_form": {"segregation_energy_eV": {"r²SCAN": -1.5, "PBEsol": -1.65, "RPBE": -1.32}, "agreement": "The methods agree on the sign. In r²SCAN, PBEsol and RPBE the interface binds the guest. They span 0.33 eV, or 20% of the largest."}, "cohesion": {"method": "The cell is parted between its two materials by 13 Å of vacuum, with a dipole correction, and relaxed. The change in the work of separation is the guest's energy on the faces less that in its lowest form at the interface (Rice and Wang's measure), so a positive one strengthens it and a negative one embrittles it. This is ideal brittle parting, with no plasticity, and it matters only as far as the guest gathers there. r²SCAN relaxed 8 of the potential's forms on the faces. The two materials stay joined at the cell's second interface.", "lab_check": "This sort missed its lab check, of the sign of a guest's effect on adhesion. With the guest in the lowest form that counted on either face, r²SCAN (in some cases r²SCAN+rVV10) had the right sign in 12 of 13 cases where it lowers a measured adhesion, and in 6 of 11 where it raises one (3 of 11 before we found values on oxides' faces unsound, and stopped counting them). With the guest kept on the wire's face those were 9 of 13 and 9 of 11. Most of the measurements are loose, and a bare face can be far more reactive than a real one.", "doubts": ["Some of these results are doubtful; see the notes after them."], "with_the_guest_on_the_face_of_the_wire": {"form": "2.1 Å beyond the outermost plane of the face of CuAl2, with one Al site left empty 2.9 Å away", "r²SCAN": {"site_without_the_guest": {"neighbours": "2 Cu at a mean 2.48 Å and 5 Al at a mean 2.88 Å"}, "guest_off_that_site_A": 2.87, "guest_to_neighbours_A": {"Al": [2.14]}, "largest_move_of_the_host_A": 0.55, "guest_Bader_charge_e": -0.86, "guest_Hirshfeld_moment_muB": 0.0, "change_in_work_function_eV": 0.42, "segregation_energy_eV": -3.29}, "PBEsol": {"guest_Hirshfeld_moment_muB": 0.0}, "RPBE": {"guest_Hirshfeld_moment_muB": 0.0}, "change_in_work_of_separation_eV_per_guest": {"r²SCAN": -1.78, "PBEsol": -1.33, "RPBE": -1.83}, "at_this_coverage": {"r²SCAN": {"J_m2": -0.26, "percent_of_the_clean_work": -8.0}}, "agreement": "The methods agree on the sign. In r²SCAN, PBEsol and RPBE it lowers the work of this parting, which isn't the easiest. They span 0.50 eV, or 27% of the largest."}, "with_the_guest_on_the_face_of_the_other_material": {"form": "1.4 Å beyond the outermost plane of the face of Ti, with one Al site left empty on the other face", "r²SCAN": {"site_without_the_guest": {"neighbours": "2 Cu at a mean 2.46 Å and 8 Al at a mean 3.00 Å"}, "guest_to_neighbours_A": {"Ti": [2.45, 2.51, 2.77, 2.78]}, "largest_move_of_the_host_A": 0.36, "guest_Hirshfeld_moment_muB": 0.05, "change_in_work_function_eV": -0.13, "segregation_energy_eV": -4.15}, "PBEsol": {"guest_Hirshfeld_moment_muB": 0.0}, "RPBE": {"guest_Hirshfeld_moment_muB": 0.03}, "change_in_work_of_separation_eV_per_guest": {"r²SCAN": -2.64, "PBEsol": -2.31, "RPBE": -2.45}, "at_this_coverage": {"r²SCAN": {"J_m2": -0.39, "percent_of_the_clean_work": -11.9}}, "agreement": "The methods agree on the sign. In r²SCAN, PBEsol and RPBE it lowers the work of separation of the interface. They span 0.33 eV, or 13% of the largest."}, "notes_on_the_results": {"doubts": ["In r²SCAN, PBEsol and RPBE, on the faces, the cell without the guest is magnetic, and the guest can change its moments.", "The clean CuAl2 parts more easily within itself, so this isn't where the joint would break, and its own atoms may also gain by staying on the other face.", "So its faces are metastable, and the value of a guest that disturbs them is unsure by up to about 0.3 eV."]}}, "structure": {"about": "The lowest form at the interface, relaxed in r²SCAN, in Å, from the guest outwards. The interface is normal to z.", "cell": [[6.001, 6.001, 0.0], [-12.001, 6.001, 0.0], [-1.724, -0.366, 21.631]], "atoms": "Cl 0.00 0.00 0.00; Ti -1.47 -0.94 1.60; Ti 0.72 1.24 1.89; Ti 1.37 -1.67 1.25; Cu 0.63 -1.97 -1.75; Al 1.57 2.10 -0.69; Cu -2.41 1.06 -1.77; Ti -2.26 1.95 1.33; Al 1.56 0.11 -3.00; Al -1.53 -3.04 -0.54; Al -1.47 -0.99 -2.97; Al 3.03 -1.56 -0.81; Al -0.38 2.00 -3.00; Al -3.42 -1.06 -0.61; Ti 3.50 0.59 1.15; Al -1.91 3.41 -0.85; Ti -1.25 0.84 3.75; Cu 3.58 0.89 -1.66; Ti -0.35 -3.58 2.00; Ti 0.03 -1.59 3.81; Ti 0.15 4.02 1.08; Al 1.02 -4.08 -0.65; Ti 2.20 -0.09 3.81; Ti -3.92 -0.12 2.00; Cu 0.47 4.07 -1.74; Cu 0.55 -1.92 -4.18; Ti -3.39 -2.80 1.53; Al -4.49 1.52 -0.66; Cu -2.40 1.02 -4.23; Al -0.46 -3.95 -3.00; Al 2.62 -2.84 -3.18; Ti 1.10 3.17 3.77; Al 2.61 3.08 -3.04; Ti -2.67 -1.35 4.19; Ti 2.45 -2.75 3.59; Ti 4.47 -2.10 1.73; Ti 3.09 -4.23 1.00; Al -4.40 0.01 -3.03; Al -0.37 0.09 -5.42; Al -3.32 3.04 -3.17; Al 5.51 -0.47 -0.43; Ti -1.55 3.46 4.09; Cu 3.60 1.02 -4.15; Ti -3.72 1.99 3.66; Al 4.63 -1.02 -3.02; Ti -2.40 4.81 1.72; Ti 3.66 2.08 3.78; Cu 0.55 4.04 -4.20; Al 1.55 1.99 -5.37; Ti 0.68 1.30 5.84; Al 2.61 -1.00 -5.37; Ti -4.79 3.59 1.04; Al 5.10 -3.30 -0.59; Al -1.51 5.06 -3.08; Ti 4.91 -0.29 3.66; Cu 3.44 -4.74 -1.84; Al -1.49 -2.88 -5.35; Al -1.45 3.06 -5.41; Ti -0.89 -0.73 6.31; Al -3.38 -1.01 -5.42; Ti -6.18 1.25 1.62; Ti 0.95 -4.83 4.31; Ti 1.61 -1.83 6.33; Ti -1.99 1.69 6.32; Ti -0.57 -3.38 5.99; Cu 0.55 -1.91 -6.60; Al 1.48 -3.98 -5.44; Al -6.90 -0.06 -0.56; Ti -6.02 -0.40 3.74; Ti -4.17 0.20 5.77; Cu -2.38 0.99 -6.65; Ti 7.00 0.22 1.71; Ti 3.55 -5.21 3.65; Al -4.46 1.95 -5.44; Al -6.33 1.91 -3.11; Ti 3.85 0.44 6.20; Cu 6.80 -2.07 -1.82; Cu 3.54 -4.93 -4.23; Ti 4.24 -2.16 5.67; Ti 0.28 3.98 6.27; Ti -4.65 4.50 3.74; Cu 3.58 1.05 -6.53; Al 4.53 -2.89 -5.41; Ti -3.21 -3.13 6.29; Cu 0.61 4.02 -6.60; Al 5.64 0.08 -5.38; Ti -6.34 2.35 4.05; Al 1.68 0.00 -7.77; Al -0.31 1.97 -7.71; Al 7.46 0.13 -3.10; Cu 6.61 -1.99 -4.22; Al -3.35 4.98 -5.42; Ti 2.78 -4.30 6.27; Al -1.47 -1.06 -7.91; Ti -4.51 2.88 6.15; Al 8.29 -0.48 -0.58; Ti -2.94 5.03 5.96; Al -6.37 0.10 -5.40; Ti 1.77 -0.01 8.29; Ti -2.98 -1.12 8.00; Al 2.56 -2.95 -7.78; Ti -0.28 -2.15 8.51; Al 2.61 2.94 -8.01; Al 4.54 -1.13 -7.66; Al -3.37 3.03 -7.75; Al -4.47 0.09 -7.80; Cu 3.56 -4.96 -6.60; Ti 6.36 -0.71 6.32; Ti 1.19 2.72 8.50; Ti -0.98 0.72 8.93; Ti -1.79 3.63 8.20; Ti -6.76 0.50 6.26; Ti -3.89 1.46 8.26; Cu 0.69 -1.93 -9.06; Al -1.44 5.03 -7.73; Ti 4.38 -1.09 8.25; Cu -2.36 1.12 -9.07; Ti 0.67 -4.76 8.14; Cu 6.61 -1.97 -6.59; Ti 2.45 -2.87 8.88; Cu 3.79 0.78 -8.89; Al 5.61 2.05 -7.65; Ti 3.97 1.61 8.87; Cu 0.49 4.04 -8.98; Al 0.35 0.67 -9.96; Al -6.41 2.00 -7.73; Ti -5.72 -0.61 8.78; Ti -6.56 2.44 8.03; Al -3.32 -1.10 -10.09; Cu 3.52 -4.91 -8.98; Al 7.52 0.07 -7.80; Ti -4.50 4.17 8.94; Cu -0.49 2.95 10.46; Al 1.38 1.37 10.73; Cu -3.51 0.02 10.34; Al -2.32 -2.13 10.49; Cu 2.30 -0.67 -10.80; Cu 6.56 -1.98 -8.99; Al -3.02 4.63 -9.90; Al -2.86 2.44 10.72; Al 2.14 -3.18 -10.75; Cu 5.08 -2.39 10.31; Cu 5.68 1.93 -10.09; Al 4.81 -0.51 -10.80; Cu 1.94 -5.52 10.34; Al 5.61 -0.03 10.47; Ti -8.44 0.34 8.45; Al -5.50 1.62 10.58; Al 5.41 -3.77 -10.47; Al -8.00 -0.99 10.73"}, "notes_on_the_results": {"doubts": ["In r²SCAN, at the interface, the cell without the guest is magnetic, which may be an artefact."]}, "run_times": ["relaxations with the learned potential PET-MAD, which propose the guest's sites, 3 runs (96 to 150 atoms): 79 to 730 s each on 16 vCPUs (AMD EPYC, Intel Xeon).", "r²SCAN relaxation, 24 runs (96 to 150 atoms): 84 to 2,750 s each on 8 vCPUs (AMD EPYC, Intel Xeon).", "r²SCAN single point, with a search for lower electronic states, in the DFT code, 2 runs (96 atoms): 375 to 534 s each on 8 vCPUs (AMD EPYC, Intel Xeon).", "PBEsol stresses of the perfect crystal, for its lattice, in the DFT code (6 atoms): 51 s on 16 vCPUs (AMD EPYC).", "PBEsol single point, with a search for lower electronic states, in the DFT code, 2 runs (96 atoms): 126 to 161 s each on 8 vCPUs (AMD EPYC).", "RPBE stresses of the perfect crystal, for its lattice, in the DFT code (6 atoms): 49 s on 16 vCPUs (AMD EPYC).", "RPBE single point, with a search for lower electronic states, in the DFT code, 2 runs (96 atoms): 129 to 208 s each on 8 vCPUs (AMD EPYC).", "r²SCAN single point, with a search for lower electronic states, in the DFT code (150 atoms): 2,812 s on 16 vCPUs (AMD EPYC).", "r²SCAN single point, with a search for lower electronic states, in the DFT code, 10 runs (150 atoms): 49 to 171 s each on one H100.", "PBEsol single point, with a search for lower electronic states, in the DFT code, 3 runs (150 atoms): 18 to 96 s each on one H100.", "PBEsol single point, with a search for lower electronic states, in the DFT code, 2 runs (150 atoms): 17 to 84 s each on one H200.", "RPBE single point, with a search for lower electronic states, in the DFT code, 3 runs (150 atoms): 37 to 190 s each on one H100.", "RPBE single point, with a search for lower electronic states, in the DFT code, 2 runs (150 atoms): 39 to 141 s each on one H200.", "r²SCAN relaxation (150 atoms): 1,210 s on 16 vCPUs (AMD EPYC).", "r²SCAN relaxation, 12 runs (150 atoms): 37 to 116 s each on one H100.", "r²SCAN single point, with a search for lower electronic states, in the DFT code (150 atoms): 88 s on one H200."]}